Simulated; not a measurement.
{"formula": "SrAg2BSe4", "space_group": "I222", "property": "Bader charges", "method": {"name": "r²SCAN, with Bader's analysis of the density", "program": "our DFT code", "known_error": "In our tests on over 100 crystals, our DFT code's and VASP's mean charges of an element differed by 0.01 e in the median, and by about 0.3 e at most, in perchlorates, where our DFT code's match a calculation with all the electrons."}, "notes": ["A Bader charge is not an oxidation state: in a salt it's usually smaller, and in an alloy it also counts how the atoms share the space.", "Our own script averages the atoms' charges, and gives any maximum of the density on a bond between two like atoms of a non-metal or metalloid to those atoms.", "Electrons between the atoms, as in an electride, count as an atom's unless the density has a maximum there."], "structure": {"cell": {"a": 6.808, "b": 6.873, "c": 7.667}, "sites": [["Ag", "4i", 0, 0, 0.2029], ["Sr", "2b", 0.5, 0, 0], ["B", "2d", 0, 0.5, 0], ["Se", "8k", 0.1823, 0.3235, 0.8537]], "relaxed_in": "r²SCAN", "starting_structure": "a calculated one from the Alexandria database"}, "values": {"mean_charges_e": {"Ag": 0.31, "Sr": 1.54, "B": 0.86, "Se": -0.76}, "mean_basin_volumes_Å3": {"Ag": 20.7, "Sr": 19.3, "B": 6.6, "Se": 28.0}}, "ground_state": {"method": "r²SCAN", "program": "our DFT code", "energy_above_hull_meV_per_atom": 6, "magnetic_order": "none"}, "run_times": {"this_property": ["Our DFT code, r²SCAN single point with Bader charges (8 atoms, 500 k-points): 42 s on 4 vCPUs (AMD EPYC)."]}}